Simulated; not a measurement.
{"formula": "LiTbGe", "space_group": "P-62m", "property": "dilute substitutional solute", "of": {"solute": "P"}, "method": {"name": "r²SCAN supercell, relaxed in a fixed cell and corrected for its strain", "program": "our DFT code", "known_error": "In pure non-magnetic metals, plain r²SCAN missed 22 measured heats of solution by 0.13 eV on average and up to 0.5, 32 changes of volume by 0.6 Å³ and up to 3.8, with transition metals' the worst, and 18 bindings with a vacancy by 0.07 eV and up to 0.2, and all three heats at saturation were 0.3 to 0.7 eV too high; no compound was checked."}, "notes": ["One atom of P took the place of one of Ge or Li or Tb in a supercell of 54 atoms that repeats every 11.1 Å, and the atoms were relaxed in the fixed cell. Each of four unlike sites was calculated.", "No site between the atoms was calculated. Each cell was relaxed again after the P had been pushed 0.3 Å off its place, so that no symmetry could hold it. That gained no more than 0.02 eV. A lower form may still have been missed. Zero-point motion and the entropy of vibrations are left out. The 4f electrons of Tb are held in the core, so their moments are left out, and their number can't change.", "An element's sites are numbered in the order in which the structure lists them.", "The remaining notes are on the crystal's structure and ground state.", "Tb is calculated as trivalent, with its 4f electrons held in the core, so their moment and levels are left out. Its PAW file is pslibrary's, regenerated with an added f projector that was set by agreement with VASP."], "caution": "Some of these results are doubtful; see the notes after them.", "values": {"replaces": "Ge", "site": ["Ge", "2c", "1/3", "2/3", 0], "heat_of_solution_from_its_element_eV": -3.68, "chemical_potential_of_the_replaced_atom_for_that_heat_from_its_element_eV": -2.46, "heat_of_solution_at_saturation_eV": 0.07, "change_of_volume_Å3_per_solute_atom": -7.2}, "structure": {"cell": {"a": 7.089, "c": 4.245}, "sites": [["Li", "3f", 0.2328, 0, 0], ["Tb", "3g", 0.5782, 0, 0.5], ["Ge", "1b", 0, 0, 0.5], ["Ge", "2c", "1/3", "2/3", 0]], "relaxed_in": "r²SCAN", "starting_structure": "a calculated one from the Materials Project"}, "ground_state": {"method": "r²SCAN", "program": "our DFT code", "energy_above_hull_meV_per_atom": 0, "magnetic_order_without_4f_moments": "none"}, "notes_on_the_results": {"notes": ["Its heat of solution on Ge2 is −3.68 eV, counted from black P (space group Cmce; measured enthalpies usually start from red P or else from white P, which lies higher), so dissolving it gives off heat. That is for the growth of the host that favours the solute most, with a chemical potential, counted from the element at 0 K, of −2.46 eV for Ge, in equilibrium with elemental Li and elemental Tb. The heat would be −3.53 eV on Ge1, 0.61 eV on Li and 1.72 eV on Tb, in the growth that favours each. So those differences needn't be site preferences. The P prefers the site of Ge2 to that of Li by 4.72 eV where the host is grown poorest in Ge, the site of Ge2 to that of Li by 2.35 eV where it is poorest in Li, and the site of Ge2 to that of Li by 2.36 eV where it is poorest in Tb. At saturation the heat on Ge2 is 0.07 eV, with chemical potentials, counted from the elements at 0 K, of −3.75 eV for P and −2.46 eV for Ge, in equilibrium with elemental Li and solid TbP from the Materials Project. The higher the heat at saturation, the less dissolves.", "With the P on Ge2, relaxing moves the nearest atoms: 3 Li by 0.02 Å inwards; 6 Tb by 0.01 Å inwards. The P stays on the site, and as nearest neighbours has 3 Li at 2.77 Å and 6 Tb at 3.00 Å. By the cell's stress and the host's bulk modulus, each atom of P would shrink the crystal by 7.2 Å³, or 35% of a mean atom's volume. This state has no moments, and no run started with one on the solute.", "On Ge1 the P would change the volume by −4.7 Å³, and has 6 Li at 2.66 Å and 3 Tb at 2.98 Å. On Li it would change the volume by +2.2 Å³, ends 0.65 Å off the site, and has 2 Ge at 2.37 to 2.70 Å and 2 Li at 2.53 Å. On Tb it would change the volume by −0.3 Å³, ends 1.07 Å off the site, and has 2 Ge at 2.40 Å and 3 Li at 2.64 to 2.73 Å.", "Only the neutral solute was calculated. The host's bands only touch or overlap slightly, so the real crystal may have a gap, and a charged solute may then cost less.", "The remaining notes are on the crystal's structure and ground state.", "The ground state's bands, in r²SCAN, touch or overlap only slightly, and that functional can close a real gap."]}, "run_times": {"this_property": ["Choice of a supercell: 2 s on 16 vCPUs (Intel Xeon).", "Our DFT code, r²SCAN single point, 7 runs: from 52 s (9 atoms, 1,050 k-points) to 4.7 min (54 atoms, 175 k-points) on 16 vCPUs (Intel Xeon), summing to 18 min.", "Our DFT code, r²SCAN relaxation in a fixed cell, 12 runs (54 atoms, 3×3×3 k-mesh): from 22 s (4 steps) to 3.5 min (7 steps) on 16 vCPUs, summing to 20 min.", "Together these used 10 vCPU-hours.", "Its runs, timed or not, include those on the perfect crystal, but not any shared ones behind its elements' energies and its competing phases."]}}